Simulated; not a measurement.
{"formula": "AgPdZr2F11", "space_group": "C2/m", "property": "electric field gradients and quadrupole couplings", "method": {"name": "r²SCAN", "program": "dft", "known_error": "In our tests on 74 crystals, none a known magnet or with a U, 83 quadrupole couplings lay typically 10% from the measured ones, but small ones can be far off, and in four salts with nearly degenerate d orbitals Fe's Mössbauer splittings were mostly 1.6 to 3 times too large."}, "notes": ["The gradients are for atoms at rest. Vzz is the tensor's principal value of largest size. A coupling is the size of eQVzz/h, for the isotope's tabulated quadrupole moment Q (Stone, IAEA, INDC(NDS)-0833, 2021). A site's number counts its element's sites in the structure's order.", "The gradients are those of the magnetic state, whose order, uneven filling of the orbitals or slight distortion can give a site a gradient or an asymmetry that the structure's symmetry forbids. Where it makes a site's atoms differ, the largest is given. An NQR line leaves out the hyperfine field of that order, which would split it.", "The remaining notes are on the crystal's structure and ground state.", "r²SCAN can choose the wrong magnetic order, or give one to a crystal that really has none."], "caution": "Some of these results are doubtful; see the notes after them.", "structure": {"cell": {"a": 9.469, "b": 6.992, "c": 7.842, "beta": 116.38}, "sites": [["Ag", "2a", 0, 0, 0], ["Pd", "2c", 0, 0, 0.5], ["Zr", "4i", 0.4933, 0, 0.7638], ["F", "2d", 0, 0.5, 0.5], ["F", "4g", 0, 0.3362, 0], ["F", "4i", 0.2556, 0, 0.6534], ["F", "4i", 0.2764, 0, 0.1071], ["F", "8j", 0.0168, 0.2151, 0.3079]], "relaxed_in": "r²SCAN", "starting_structure": "a measured one from the Crystallography Open Database"}, "values": {"sites": {"Ag": {"Vzz_1e21_V_per_m2": 8.17, "asymmetry": 0.06}, "Pd": {"Vzz_1e21_V_per_m2": null}, "Zr": {"Vzz_1e21_V_per_m2": 6.39, "asymmetry": 0.92, "Vzz_axis": "along c (towards a neighbouring F)", "isotope": "91Zr", "quadrupole_coupling_size_MHz": 27.2, "highest_NQR_line_MHz": 7.28}, "F1": {"Vzz_1e21_V_per_m2": 9.11, "asymmetry": 0.6}, "F2": {"Vzz_1e21_V_per_m2": 4.42, "asymmetry": 0.92}, "F3": {"Vzz_1e21_V_per_m2": 8.56, "asymmetry": 0.12}, "F4": {"Vzz_1e21_V_per_m2": 4.41, "asymmetry": 0.07}, "F5": {"Vzz_1e21_V_per_m2": 9.27, "asymmetry": 0.09}}}, "ground_state": {"method": "r²SCAN", "program": "dft", "energy_above_hull_meV_per_atom": 21, "magnetic_order": "antiferromagnetic"}, "notes_on_the_results": {"notes": ["In 10²¹ V/m², Vzz comes out as −0.2 (asymmetry 0.62) at Pd. That isn't given as a value, since it's what is left of large parts that cancel, on which our codes have disagreed.", "Where the asymmetry is near 1, Vzz's sign and axis say little.", "The remaining notes are on the crystal's structure and ground state.", "Without a U, the gap in r²SCAN of a compound with moments on an open d shell can be several times too narrow."]}, "run_times": {"this_property": ["r²SCAN single point with electric field gradients (30 atoms, 96 k-points, spin-polarised): 39 s on 16 vCPUs (AMD EPYC)."]}}